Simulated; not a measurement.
{"formula": "Al2AmCl8", "space_group": "P2/c", "property": "effective masses", "method": {"name": "r²SCAN+rVV10 without spin–orbit coupling or phonons, as the bare bands' conductivity masses, averaged over each edge's carriers at 300 K", "program": "The DFT code and BoltzTraP2 26.3.1"}, "notes": ["The layers lie in the bc plane.", "A carrier's mass is the harmonic mean over directions.", "The distance to the next band is the least at one k-point, among the states within 0.1 eV of the edge.", "A density-of-states mass is that of one band with both spins which would hold as many carriers.", "The moments are held in their order, which a real crystal may have lost at 300 K. Another order, even of nearly the same energy, can halve or double a heavy mass.", "Values are capped at 50 mₑ. A heavier mass is only rough, and the interpolation's noise can make it far too light.", "In reality an actinide's 5f bands are much changed by spin–orbit coupling and by correlation, which are left out, so the figures for any edge that is made of them are only a rough guide.", "Coordinates of k are in the reciprocal axes of the conventional cell.", "The remaining notes are on the crystal's structure and ground state.", "Nearly all the compounds of Am from which the hull is built are copies of like elements' compounds, so a missing competing phase is likelier than usual.", "In our tests against measurement, r²SCAN bound trivalent americium too weakly, by about 0.8 eV for each Am atom, and tetravalent by 0.4. So it can make americium divalent where it really isn't.", "r²SCAN puts the filled 5f levels of americium too high and the empty ones too low, so the real gap may be much wider than r²SCAN's, as it was by 1.5 to 2 eV in our tests of three dioxides.", "With spin–orbit coupling a gap in r²SCAN+rVV10 is usually too narrow, so it needn't be nearer the real one than the gap without.", "r²SCAN+rVV10 can choose the wrong magnetic order, or give one to a crystal that really has none."], "caution": "Some of these results are doubtful; see the notes after them.", "values": {"electron_mass_mₑ": 0.58, "electron_masses_by_direction_mₑ": {"along c": 0.43, "along b": 0.53, "normal to the bc plane": 1.1}, "electron_mass_within_layers_mₑ": 0.47, "electron_density_of_states_mass_mₑ": 0.37, "effective_density_of_conduction_states_at_300_K_per_cm3": 5.7e+18, "conduction_bottom_at": "Γ", "distance_to_the_next_conduction_band_of_its_spin_eV": 0.54, "distance_to_the_conduction_bottom_of_the_other_spin_eV": 0.33, "hole_mass_mₑ": "over 50", "hole_masses_by_direction_mₑ": {"normal to the ab plane": "over 50", "along b": "over 50", "along a": "over 50"}, "hole_mass_within_layers_mₑ": "over 50", "hole_density_of_states_mass_mₑ": 21, "effective_density_of_valence_states_at_300_K_per_cm3": 2.5e+21, "valence_top_at": "zone-boundary point k = (0.5, 0.5, 0)", "distance_to_the_next_valence_band_of_its_spin_eV": 0.0, "distance_to_the_valence_top_of_the_other_spin_eV": "over 3"}, "structure": {"cell": {"a": 6.673, "b": 6.924, "c": 12.782, "beta": 92.19}, "sites": [["Al", "4g", 0.1809, 0.2448, 0.4135], ["Am", "2e", 0, 0.6695, 0.25], ["Cl", "4g", 0.1248, 0.3306, 0.1184], ["Cl", "4g", 0.2648, 0.0065, 0.8271], ["Cl", "4g", 0.233, 0.1727, 0.5757], ["Cl", "4g", 0.3515, 0.4928, 0.3678]], "relaxed_in": "r²SCAN+rVV10", "starting_structure": "a guess, made by putting other elements into another crystal's structure, with its cell estimated from like compounds, by learned potentials and a fit to DFT's volumes"}, "ground_state": {"method": "r²SCAN+rVV10", "program": "dft", "energy_above_hull_meV_per_atom": 1, "magnetic_order": "ferromagnetic", "kind_of_order_is_decided_in_this_method": false}, "notes_on_the_results": {"notes": ["Holes, whose edge lies at the zone-boundary point k = (0.5, 0.5, 0): 210 mₑ normal to the ab plane, 220 along b and 830 along a, with a harmonic mean of 290. Within the layers the mass runs from 210 mₑ along c to 220 along b, with a harmonic mean of 220. Their density-of-states mass, that of one band with both spins which would hold as many carriers as all their valleys do, is 21.5 mₑ. At the edge's own wavevector, the next band of its spin lies 0.02 eV lower. Among the states within 0.1 eV of the edge, that vertical distance falls to zero. The other spin's edge lies about 3.97 eV lower.", "The gap of these bands, 1.71 eV, is well under HSE06's, 3.05, so their edges may be other states than the real ones, or have other shapes.", "The remaining notes are on the crystal's structure and ground state.", "The magnetic order is undecided, since the lowest states are too close to rank with confidence.", "The gap depends on the order: in r²SCAN+rVV10 and on the same k-points, another state, with opposed spins and no net moment, has a gap that is 0.09 eV wider."], "on_the_method": {"known_error": "We have no test on magnets or on bands as narrow as its holes', whose masses depend strongly on the functional, and whose real carriers often hop as small polarons."}}, "run_times": {"this_property": ["r²SCAN+rVV10 single point with band energies, 6 runs (22 atoms, 64 k-points, spin-polarised): from 69 s (bands at 33 k-points) to 5.6 min (bands at 320 k-points) on 16 vCPUs (Intel Xeon), summing to 21 min.", "BoltzTraP2, band interpolation and Boltzmann transport (22 atoms, 17 bands, 382 irreducible k-points): 14 s on 4 vCPUs (AMD EPYC).", "Together these used 5.6 vCPU-hours."]}}